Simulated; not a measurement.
{"formula": "CaScZr2N4", "space_group": "Imma", "property": "plasma frequency and Fermi velocity", "method": {"name": "r²SCAN", "program": "The DFT code and BoltzTraP2 26.3.1", "known_error": "In our tests on 28 metals, its plasma frequencies missed the measured ones by 13% in the median and were mostly too high, most of all in the magnets Fe and FeSn, at 1.7 and 2.6 times the measured."}, "notes": ["BoltzTraP2 interpolated the bands from 428 irreducible k-points. The sums over the Fermi surface are at 300 K, without spin–orbit coupling. The plasma frequency is Drude's, unscreened. All electrons are taken to have one mean free path λ, which isn't calculated. Correlations that make electrons heavier are left out."], "values": {"plasma_frequency_eV": 4.69, "rms_fermi_velocity_1e5_m_per_s": 8.1, "resistivity_times_mean_free_path_1e-16_ohm_m2": 18.2, "lowest_plasma_frequency_eV": 4.46, "highest_plasma_frequency_eV": 4.82, "resistivity_times_mean_free_path_along_best_axis_1e-16_ohm_m2": 17.4, "resistivity_times_mean_free_path_along_worst_axis_1e-16_ohm_m2": 19.9}, "structure": {"cell": {"a": 6.516, "b": 6.58, "c": 9.262}, "sites": [["Ca", "4c", 0.25, 0.25, 0.25], ["Sc", "4a", 0, 0, 0], ["Zr", "4b", 0, 0, 0.5], ["Zr", "4d", 0.25, 0.25, 0.75], ["N", "8h", 0, 0.019, 0.7469], ["N", "8i", 0.2476, 0.25, 0.5078]], "relaxed_in": "r²SCAN", "starting_structure": "a calculated one from the Alexandria database"}, "ground_state": {"method": "r²SCAN", "program": "dft", "energy_above_hull_meV_per_atom": 32, "magnetic_order": "none"}, "notes_on_the_results": {"notes": ["The plasma frequency is 4.82 eV along b, 4.79 along a and 4.46 along c, with a root mean square of 4.69. On their own k-mesh, these sums have 0.16 states per eV and atom at the Fermi level.", "The resistivity times λ is 17.4 × 10⁻¹⁶ Ω m² along b, 17.4 along a and 19.9 along c, with a harmonic mean of 18.2."]}, "run_times": {"this_property": ["r²SCAN single point with band energies, 5 runs (16 atoms, 6×6×6 k-mesh): from 9 s (bands at 64 k-points) to 26 s (bands at 320 k-points) on 16 vCPUs (AMD EPYC), summing to 93 s.", "BoltzTraP2, band interpolation and Boltzmann transport, 3 runs (16 atoms, 3 bands): from 3 s (428 irreducible k-points) to 5 s (171 irreducible k-points) on 4 vCPUs (AMD EPYC), summing to 12 s.", "Together these used 26 vCPU-minutes."]}}